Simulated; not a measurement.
{"step": "MoCp2* → Mo(cyclo[CCHCHCHCH])(Cp)* + H*", "abbreviations": {"Cp": "cyclopentadienyl, C5H5"}, "face": "β-Mo₂N(001)", "about": "Part of a network of reactions for the thermal atomic layer deposition of Mo2N on itself. The slab was cut from the crystal at rev-vdW-DF2's lattice (a = 4.244, c = 7.987 Å), and is 10.3 Å thick, with its lowest 67% of atoms held and Mo and N outermost. In rev-vdW-DF2 it had the lowest surface energy of 12 endings with the film's own formula, of 8 low-index faces that aren't polar, each in its smallest cell. In rev-vdW-DF2's tests of this slab with Cl, CO and an adatom, a finer k-mesh than the energies' moved an energy of adsorption by up to 0.03 eV (1.3%), a wider cell (where the site was the same) by 0.01 eV (0.4%), and more held layers by 0.01 eV (0.6%), where the percentages are of those energies' mean size. In rev-vdW-DF2 3.5% of the bulk crystal's phonon modes are imaginary, down to 125i cm⁻¹, so it may distort, though this slab didn't. By that functional's static energies this ending would take up more N wherever the film is stable, so a lone fragment here binds to a face that would probably be partly covered. Vibrations are taken on a rigid slab, so by the reduced mass the stretch of a bond to one of its N, other than H's, can be a quarter or more too low. The film is taken to be this form of the crystal, though it may grow in another, or be amorphous.", "method": "Plane-wave PAW DFT in our DFT code. rev-vdW-DF2 made the structures and vibrations, from starts that learned potentials proposed, and r²SCAN+rVV10, optB88-vdW and RPBE are single points on those structures. optB88-vdW is close kin to rev-vdW-DF2, so their agreement shows little, and RPBE has no dispersion, so it binds large fragments too weakly. A star marks what is adsorbed. Each fragment is alone in its cell on a clean face, where a film that grows is crowded and rough. Energies are electronic, with no zero-point energy unless they say so. The slab is Mo108N54, with its lowest 108 atoms held, in a cell of 1.62 nm² by 27.5 Å, with a dipole correction. Its k-mesh is 2×2 shifted for structures and 2×2 shifted for energies, which are extrapolated from a Gaussian smearing of 0.2 eV. Each energy had a search for lower electronic states. rev-vdW-DF2's also tested for a magnet, and the other methods have spin only where it found one. Wavenumbers are with the slab held still, so by the reduced mass the stretch of a bond to one of its atoms is too low, by up to about half where that atom is much the lighter. Reactants and products are each at their lowest found, and apart, from runs that aren't among those timed here. Atoms count as bonded within 1.22 times the sum of their covalent radii plus 0.1 Å, and hollows of different stacking aren't told apart.", "search": "The learned potential PET-MAD began 18 scans and 40 guesses with the bonds half made, and refined the lowest, which it also tried at 24 other places. Another learned potential climbed from 32 copies of the lowest tops. DFT tried 3 of the lowest paths, and a lower one may exist. Moves between sites and conformers are taken to be faster than the step. One calculator jumped between all these structures, which is the likely cause of any warning on its trajectory's energy.", "known_errors": ["Against 15 barriers of small molecules on Ru, Rh, Ir and NiAl, derived from measurements (three are those of functionals that match molecular beams, one of them RPBE), the mean absolute error was 0.41 eV (46% of the mean size) in rev-vdW-DF2, 0.50 (55%) in r²SCAN+rVV10, 0.35 (39%) in optB88-vdW and 0.16 (18%) in RPBE. On average rev-vdW-DF2 put the 7 from the gas 0.56 eV (77%) too low, the 5 splittings on the surface 0.29 eV (31%) too low and the 3 recombinations 0.28 eV (22%) too high. In rev-vdW-DF2, 29 differences between them of over 0.2 eV (0.87 on average) were 58% off, and 86% had the right sign. So rev-vdW-DF2 missed our pass mark (0.2 eV and 25%, with differences under 50% off and 85% right in sign). RPBE met it. Trends between faces are barely tested. No measured case had a halogen, a precursor or a large ligand, or was on Mo or a silicide.", "In all 26 whole reactions that were checked against tabulated enthalpies (of metal halides, carbonyls and RuO₄), all four methods put the way from the gaseous precursor to the film too far uphill, by a mean 1.6 to 1.9 eV a molecule (47% to 57% of the mean size). Their spread doesn't show this error, and how it's shared among the steps is unknown.", "A random 162 steps were searched again on PET-MAD alone, about three times as hard and from another seed. In rev-vdW-DF2 its top was over 0.1 eV lower (about 14% of a typical barrier) in 24, and that much higher in 11. Only 10 of the lower ones were converged saddles that lead to the products, and those were at most 0.5 eV lower.", "As a test of the program alone, VASP made r²SCAN+rVV10 single points on the same structures for 1099 steps of smaller fragments without spin. Its barriers differed from our DFT code's by a mean 0.004 eV (0.6% of their mean size), and by at most 0.03."], "outcome": "The top is a saddle that was converged on DFT's forces, with a negative curvature along its mode. DFT relaxations from its two sides gave the structures before and after it. Those could stop at 0.05 eV/Å, so either may be a shelf and no true minimum.", "top_above_the_reactants_eV": {"rev-vdW-DF2": 0.22, "r²SCAN+rVV10": 0.19, "optB88-vdW": 0.29, "RPBE": 0.51, "range": "0.32 eV, 106% of their mean size (0.10 eV without RPBE)"}, "reaction_energy_eV": {"rev-vdW-DF2": -0.54, "r²SCAN+rVV10": -0.57, "optB88-vdW": -0.45, "RPBE": -0.21, "range": "0.36 eV, 81% of their mean size (0.12 eV without RPBE)", "signs": "agree"}, "rates": {"about": "By transition-state theory, at kT/h over the highest in free energy of the top and the two sides, with no tunnelling, diffusion or count of equivalent paths. Where two fragments meet, a constant is per site, and is to be multiplied by both coverages. The adsorbate's atoms vibrate harmonically on a rigid slab, with imaginary modes and those under 50 cm⁻¹ raised to that, which understates the entropy of what is loosely bound.", "°C": [200, 300, 400], "forward": {"rev-vdW-DF2_zero_point_change_to_the_top_eV": -0.19, "rev-vdW-DF2_prefactor_over_the_top_at_300_°C_per_s": "1.7e+12", "log10_rate_constant_per_s": {"rev-vdW-DF2": [11.8, 11.9, 12.0], "r²SCAN+rVV10": [12.2, 12.3, 12.3], "optB88-vdW": [11.1, 11.4, 11.5], "RPBE": [8.7, 9.4, 9.9], "range": [3.5, 2.9, 2.4], "range_without_RPBE": [1.1, 0.9, 0.8]}}, "backward": {"rev-vdW-DF2_zero_point_change_to_the_top_eV": 0.03, "rev-vdW-DF2_prefactor_over_the_top_at_300_°C_per_s": "6.9e+12", "log10_rate_constant_per_s": {"rev-vdW-DF2": [4.4, 5.9, 6.9], "r²SCAN+rVV10": [4.5, 6.0, 7.0], "optB88-vdW": [4.7, 6.1, 7.1], "RPBE": [4.8, 6.3, 7.2], "range": [0.4, 0.4, 0.3], "range_without_RPBE": [0.3, 0.2, 0.2]}}}, "in_rev-vdW-DF2": {"apart": {"MoCp2*": "Mo to 4 Mo and 1 N; C to 2 Mo (×2); H to 1 Mo (×2); C to 1 Mo (×2)", "Mo(cyclo[CCHCHCHCH])(Cp)*": "Mo to 3 Mo and 1 N; C to 1 Mo (×3); C to 2 Mo (×2); H to 1 Mo (×2)", "H*": "H to 4 Mo"}, "along_the_path": {"before": {"eV_against_the_top_on_the_structures_mesh": -0.25, "parting_C8–H9_Å": 1.09, "bonded": "Mo to 4 Mo and 1 N; C to 1 Mo (×2); C to 2 Mo (×2); H to 1 Mo (×2)"}, "top": {"eV_against_the_top_on_the_structures_mesh": 0.0, "parting_C8–H9_Å": 1.45, "bonded": "Mo to 3 Mo and 1 N; C to 1 Mo (×3); H to 1 Mo (×3); C to 2 Mo (×2)"}, "after": {"eV_against_the_top_on_the_structures_mesh": -0.71, "parting_C8–H9_Å": 3.83, "bonded": "Mo to 3 Mo and 1 N; C to 1 Mo (×3); H to 4 Mo; C to 2 Mo (×2); H to 1 Mo (×2)"}}, "at_the_top": {"bonds_to_the_slab_Å": {"Mo1–N(s)": [2.09], "Mo1–Mo(s)": [2.53, 2.68, 3.42], "C8–Mo(s)": [2.25], "H9–Mo(s)": [1.8], "C14–Mo(s)": [2.3], "C16–Mo(s)": [2.31, 2.34], "H17–Mo(s)": [2.09], "C18–Mo(s)": [2.28, 2.41], "H19–Mo(s)": [2.12], "C20–Mo(s)": [2.36]}, "own_bonds_Å": {"Mo1–C2": 2.3, "Mo1–C4": 2.31, "C2–C4": 1.42, "Mo1–C6": 2.33, "C4–C6": 1.43, "Mo1–C8": 2.44, "C6–C8": 1.45, "Mo1–C10": 2.31, "C2–C10": 1.44, "C8–C10": 1.46, "Mo1–C12": 2.23, "C12–C14": 1.49, "C14–C16": 1.47, "C16–H17": 1.15, "C16–C18": 1.48, "C12–C20": 1.48, "C18–C20": 1.46}, "bader_charge_e": -1.05, "bader_charges_e": {"Mo1": 0.93, "C2": -0.14, "C4": -0.14, "C6": -0.15, "C8": -0.29, "C10": -0.17, "C12": -0.22, "C14": -0.2, "C16": -0.28, "C18": -0.27, "C20": -0.22}, "work_function_eV": {"clean": 4.16, "with_it": 3.7}, "d_band_centre_of_the_bonded_atoms_when_clean_eV": -0.32, "largest_move_of_a_slab_atom_Å": 0.19, "wavenumbers_cm-1": "657i 82 116 152 179 203 206 215 229 243 275 320 347 357 370 380 566 568 578 596 711 723 738 743 752 762 769 796 810 811 817 852 892 901 943 951 977 1003 1011 1035 1044 1061 1078 1144 1153 1215 1223 1255 1258 1294 1316 1357 1396 1653 2441 2537 2971 3004 3075 3093 3117 3130 3142", "structure_Å": "Mo1 0.00 0.00 1.69; C2 -1.31 -0.57 3.49; H3 -1.72 0.19 4.15; C4 -0.08 -1.24 3.64; H5 0.66 -1.08 4.42; C6 0.06 -2.16 2.55; H7 0.89 -2.86 2.43; C8 -1.14 -2.16 1.73; H9 -1.59 -3.54 1.64; C10 -1.94 -1.08 2.30; H11 -2.98 -0.85 2.04; C12 1.26 1.56 2.66; H13 1.06 1.45 3.73; C14 0.95 2.89 2.07; H15 0.20 3.54 2.54; C16 2.17 3.44 1.46; H17 2.44 4.50 1.80; C18 3.20 2.37 1.51; H19 4.27 2.64 1.77; C20 2.62 1.21 2.19; H21 3.24 0.48 2.72; Mo(s) 0.54 -1.37 -0.36; N(s) 0.57 0.82 -0.14; Mo(s) -1.71 0.76 -0.23; Mo(s) 2.76 0.86 -0.14; Mo(s) -1.56 -3.35 -0.15; Mo(s) 0.61 2.92 -0.20; Mo(s) 2.62 4.92 -0.24; Mo(s) 4.71 2.87 -0.30"}}, "notes": ["Whatever has over nine atoms other than H is in a wider cell than the rest. Each energy is taken against its own cell's clean slab."], "doubts": ["Some of these results are doubtful; see the notes after them."], "notes_on_the_results": {"doubts": ["MoCp2* has a ring that lies on the slab, and holds its Mo by only one carbon, so it's well on the way to splitting.", "Mo(cyclo[CCHCHCHCH])(Cp)* has a ring that lies on the slab, and holds its Mo by only one carbon, so it's well on the way to splitting."]}, "run_times": ["a search for a fragment's poses with the learned potential PET-MAD (183 atoms): 1,844 s on 16 vCPUs (AMD EPYC).", "a search for a step's saddles with the learned potential PET-MAD (183 atoms): 1,162 s on 16 vCPUs (AMD EPYC).", "rev-vdW-DF2 search for a saddle and its ends in our DFT code, with the learned potential PET-MAD choosing the steps, 2 runs (183 atoms): 1,748 to 2,330 s each on 16 vCPUs (AMD EPYC).", "rev-vdW-DF2 relaxation of a slab in our DFT code (162 atoms): 446 s on 16 vCPUs (Intel Xeon).", "rev-vdW-DF2 single point on a slab in our DFT code, with a search for lower electronic states, 3 runs (162 to 183 atoms): 73 to 807 s each on 16 vCPUs (AMD EPYC, Intel Xeon).", "r²SCAN+rVV10 single point on a slab in our DFT code, with a search for lower electronic states, 2 runs (162 to 183 atoms): 229 to 898 s each on 16 vCPUs (AMD EPYC, Intel Xeon).", "optB88-vdW single point on a slab in our DFT code, with a search for lower electronic states, 2 runs (162 to 183 atoms): 88 to 196 s each on 16 vCPUs (Intel Xeon).", "RPBE single point on a slab in our DFT code, with a search for lower electronic states, 2 runs (162 to 183 atoms): 68 to 159 s each on 16 vCPUs (AMD EPYC).", "searches for saddles and their ends with a learned potential, and not DFT (183 atoms): 23 s on one shared H100.", "rev-vdW-DF2 force constants of an adsorbate by finite differences in our DFT code, 4 runs (183 atoms): 1,415 to 6,652 s each on 16 vCPUs (AMD EPYC, Intel Xeon)."]}